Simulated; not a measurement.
{"formula": "TaNi15Cu4", "space_group": "P4/mmm", "property": "Bader charges", "method": {"name": "r²SCAN, with Bader's analysis of the density", "program": "our DFT code", "known_error": "In our tests on over 100 crystals, our DFT code's and VASP's mean charges of an element differed by 0.01 e in the median, and by about 0.3 e at most, in perchlorates, where our DFT code's match a calculation with all the electrons."}, "notes": ["Sites are numbered by element in the order of the structure's list, and are given only where an element's atoms differ by 0.05 e or more.", "A Bader charge is not an oxidation state: in a salt it's usually smaller, and in an alloy it also counts how the atoms share the space.", "Our own script averages the atoms' charges, and gives any maximum of the density on a bond between two like atoms of a non-metal or metalloid to those atoms.", "Electrons between the atoms, as in an electride, count as an atom's unless the density has a maximum there.", "The values leave out spin–orbit coupling.", "The remaining notes are on the crystal's structure and ground state.", "r²SCAN can give a metal moments that are too large, or that the real one lacks, and can choose the wrong order."], "caution": "The crystal's structure or ground state is in some doubt; see the notes after the results.", "structure": {"cell": {"a": 3.545, "c": 17.45}, "sites": [["Ta", "1a", 0, 0, 0], ["Ni", "1c", 0.5, 0.5, 0], ["Ni", "2e", 0, 0.5, 0.5], ["Ni", "2h", 0.5, 0.5, 0.2047], ["Ni", "2h", 0.5, 0.5, 0.4019], ["Ni", "4i", 0, 0.5, 0.1051], ["Ni", "4i", 0, 0.5, 0.3033], ["Cu", "2g", 0, 0, 0.2056], ["Cu", "2g", 0, 0, 0.4016]], "relaxed_in": "r²SCAN", "starting_structure": "a calculated one from the Alexandria database"}, "values": {"mean_charges_e": {"Ta": 1.37, "Ni": -0.1, "Cu": 0.04}, "charges_of_unlike_sites_e": {"Ni1": -0.45, "Ni2": -0.02, "Ni3": -0.02, "Ni4": -0.02, "Ni5": -0.23, "Ni6": -0.01}, "mean_basin_volumes_Å3": {"Ta": 12.0, "Ni": 11.0, "Cu": 10.6}}, "ground_state": {"method": "r²SCAN", "program": "our DFT code", "energy_above_hull_meV_per_atom": 44, "magnetic_order": "ferromagnetic", "kind_of_order_is_decided_in_this_method": false}, "notes_on_the_results": {"notes": ["The remaining notes are on the crystal's structure and ground state.", "The magnetic order is undecided, since the lowest states are too close to rank with confidence."]}, "run_times": {"this_property": ["Our DFT code, r²SCAN single point with Bader charges (20 atoms, 968 k-points, spin-polarised): 4.2 min on 16 vCPUs (Intel Xeon)."]}}